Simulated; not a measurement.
{"formula": "Rb3PuF7", "space_group": "Cm", "property": "band gap", "method": {"name": "HSE06, without phonons or spin–orbit coupling", "program": "dft", "known_error": "We have no test on such magnets, and in our tests on four magnetic dioxides of actinides HSE06 missed the measured gap by 0.3 eV on average."}, "notes": ["HSE06's band edges were sought on its k-mesh, at points where the ground state's bands lie at or near their edges, and where its own levels pointed to a narrower gap. So a place that symmetry doesn't fix is usually taken from those bands, and is only rough.", "Spin–orbit coupling, which is left out, splits a partly filled f shell, and may change this gap markedly.", "Coordinates of k are in the reciprocal axes of the conventional cell.", "The remaining notes are on the crystal's structure and ground state.", "A partly filled 5f shell has several states in r²SCAN, and a calculation can end in one that is up to 0.1 eV per atom above the lowest, with another gap and another ranking of the magnetic orders.", "r²SCAN puts the filled 5f levels of plutonium too high and the empty ones too low, so the real gap may be much wider than r²SCAN's, as it was by 1.5 to 2 eV in our tests of three dioxides.", "r²SCAN can choose the wrong magnetic order, or give one to a crystal that really has none."], "caution": "The crystal's structure or ground state is in some doubt; see the notes after the results.", "structure": {"cell": {"a": 8.993, "b": 8.6, "c": 7.395, "beta": 125.09}, "sites": [["Rb", "2a", 0, 0, 0], ["Rb", "4b", 0.0019, 0.265, 0.5154], ["Pu", "2a", 0.4581, 0, 0.9827], ["F", "2a", 0.152, 0, 0.7636], ["F", "2a", 0.3699, 0, 0.2089], ["F", "2a", 0.6305, 0, 0.8564], ["F", "4b", 0.1228, 0.3137, 0.2242], ["F", "4b", 0.3749, 0.2138, 0.778]], "relaxed_in": "r²SCAN", "starting_structure": "a calculated one from the Alexandria database"}, "values": {"band_gap_eV": 4.17, "gap_type": "direct", "valence_top_at": "near k = (0.57, 0, −0.72)", "conduction_bottom_at": "near k = (0.57, 0, −0.72)", "least_direct_gap_eV": 4.17, "band_gap_with_spin_orbit_eV": null}, "ground_state": {"method": "r²SCAN", "program": "dft", "energy_above_hull_meV_per_atom": 0, "band_gap_eV": 1.98, "band_gap_with_spin_orbit_eV": 1.82, "magnetic_order": "ferromagnetic", "kind_of_order_is_decided_in_this_method": false}, "notes_on_the_results": {"notes": ["Both edges belong to the majority spin.", "The valence bands are as high at the zone-boundary point k = (0, 1, 0), to within 0.01 eV.", "The conduction bands are as low at the zone-boundary point k = (0.5, 0.5, −0.5), to within 0.01 eV.", "HSE06 with spin–orbit coupling isn't set up here for magnets. The change that the coupling makes in r²SCAN would leave a gap of 4.01 eV, but what it does to this partly filled shell there needn't hold in HSE06.", "The remaining notes are on the crystal's structure and ground state.", "The ground state's moments on plutonium are the spins alone, without the orbital moments that spin–orbit coupling brings. The real moments on plutonium, and their order, may be quite different, or they may vanish.", "The magnetic order is undecided, since the lowest states are too close to rank with confidence."]}, "run_times": {"this_property": ["HSE06 single point with band energies, 2 runs (11 atoms, 32 k-points, bands at 5 k-points, spin-polarised): 4.3 to 4.7 min each on 16 vCPUs (Intel Xeon).", "PBEsol+U single point, 2 runs (11 atoms, 12 k-points, spin-polarised): 13 to 14 s each on 4 vCPUs.", "PBEsol+U search for the lowest filling of the orbitals (11 atoms, 12 k-points, spin-polarised, light settings): 50 s on 4 vCPUs (Intel Xeon).", "Together these used 2.5 vCPU-hours."]}}